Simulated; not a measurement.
{"formula": "ScSI", "space_group": "Pmmn", "property": "an insulator's quasiparticle gap, as photoemission measures it", "method": {"name": "G₀W₀, starting from the crystal as relaxed in r²SCAN+rVV10", "program": "dft", "settings": {"start": "HSE06"}, "as_run": ["G₀W₀ from HSE06, by the DFT code, on the structure that r²SCAN+rVV10 relaxed in the DFT code, with the screening's full dependence on frequency and without spin–orbit coupling or phonons."], "by_quantity": ["band gap, least direct gap: G₀W₀ from HSE06"], "in_general": "One step of many-body perturbation theory corrects a starting functional's band edges for screened exchange and correlation. Excitons, phonons and spin–orbit coupling, which usually lower absorption edges, are left out. Started from r²SCAN it averaged 0.1 eV above 24 simple solids' measured gaps, and started from HSE06 0.3, scattering by 0.2. From r²SCAN, shallow filled d levels left gaps too narrow, by 1.4 eV in CuCl and 0.5 in ZnO, probably partly because our basis is incomplete. The DFT code calculates the quasiparticle levels. Our own scripts extrapolate them in plane waves and k-points, interpolate the corrections onto the crystal's denser bands, and for heavy atoms may estimate spin–orbit coupling from its effect in r²SCAN."}, "notes": ["G₀W₀ from HSE06, by the DFT code, on the structure that r²SCAN+rVV10 relaxed in the DFT code, with the screening's full dependence on frequency and without spin–orbit coupling or phonons."], "caution": "Some of these results are doubtful; see the notes after them.", "structure": {"origin_choice": 2, "cell": {"a": 3.901, "b": 5.07, "c": 8.939}, "sites": [["Sc", "2a", 0.25, 0.25, 0.1122], ["S", "2b", 0.25, 0.75, 0.0767], ["I", "2b", 0.25, 0.75, 0.6512]], "relaxed_in": "r²SCAN+rVV10", "starting_structure": "a calculated one, made by putting other elements into a structure from the Materials Project or the Crystallography Open Database and relaxing it with the learned potential PET-OMat"}, "values": {"band_gap_by_G₀W₀_from_HSE06_in_eV": 3.53, "least_direct_gap_by_G₀W₀_from_HSE06_in_eV": 3.61, "excess_of_the_least_direct_gap_over_the_band_gap_by_G₀W₀_from_HSE06_in_eV": 0.08}, "notes_on_the_results": {"notes": ["Band gap by G₀W₀: 3.53 eV, indirect, from Γ to a point near k = (0.25, 0.03, 0.49). The least direct gap is 3.61 eV, at Γ. Here k is in the reciprocal axes of the conventional cell.", "In HSE06, G₀W₀'s two edge states lie 2.64 eV apart. With bare exact exchange in place of HSE06's exchange and correlation they would lie 9.8 eV apart, so screening takes back 6.3 eV. The quasiparticles' weights Z are 0.80 at the top and 0.77 at the bottom.", "Convergence: 48 k-points, with the screening and the empty bands cut off at 100 eV, give an unconverged 3.56 eV. Extrapolating the mesh, from 24 and 48 points, changes that by −0.02 eV. Extrapolating the basis, by runs with harder PAW files and cutoffs of up to 260 eV on a coarser mesh, from r²SCAN, and by a remainder that is fitted to higher cutoffs in small cells, changes it by −0.01 eV. An edge lies between the mesh's points, where the correction is interpolated. The numerical error is about ±0.06 eV, mostly from the basis.", "Spin–orbit coupling narrows r²SCAN's gap by 0.15 eV."], "on_the_method": {"caveats": ["An edge lies between the mesh's points, where the correction is interpolated. The numerical error is about ±0.06 eV, mostly from the basis."], "uncertainty_of_the_calculation": {"band gap": "0.06 eV"}}}, "run_times": {"this_calculation": ["G₀W₀@HSE06 quasiparticle energies with their ground state (6 atoms, 24 k-points, 435 bands, 100 eV screening cutoff): 61 s on 4 vCPUs (Intel Xeon).", "G₀W₀@HSE06 quasiparticle energies with their ground state (6 atoms, 48 k-points, 435 bands, 100 eV screening cutoff): 51 s on 16 vCPUs (Intel Xeon).", "G₀W₀@r²SCAN quasiparticle energies with their ground state, 4 runs (6 atoms, 4 k-points): from 13 s (435 bands, 100 eV screening cutoff) to 69 s (1,717 bands, 260 eV screening cutoff) on 4 vCPUs (AMD EPYC), summing to 2.1 min.", "r²SCAN+rVV10 single point with band energies (6 atoms, 60 k-points, bands at 18 k-points): 4 s on 4 vCPUs (Intel Xeon 6975P-C).", "r²SCAN single point, 2 runs (6 atoms): 3 s (60 k-points) and 10 s (210 k-points) on 4 vCPUs.", "r²SCAN single point with band energies (6 atoms, 60 k-points, bands at 85 k-points): 4 s on 16 vCPUs (AMD EPYC).", "r²SCAN single point with band energies, 3 runs (6 atoms, 60 k-points): from 5 s (bands at 27 k-points) to 7 s (bands at 55 k-points) on 4 vCPUs (Intel Xeon 6975P-C), summing to 17 s.", "r²SCAN+SOC single point with band energies (6 atoms, 60 k-points, with a search for the band edges over many further k-points): 8 s on 4 vCPUs (AMD EPYC 9R45).", "Together these used 30 vCPU-minutes."]}}